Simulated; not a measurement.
{"material": "amorphous Lu₀.₆Hf₀.₄O₁.₂₄N₀.₃₁ on Ge₇Sn", "family": "amorphous insulators on silicon, germanium and other cubic channels", "design": {"channel": "Ge7Sn", "host": "Lu", "guest": "Hf", "share": 0.4, "nitrogen": 0.2}, "what": "one periodic stack of amorphous Lu₀.₆Hf₀.₄O₁.₂₄N₀.₃₁ and Ge₇Sn(001), with two interfaces", "formula": "Hf21Lu31Sn12Ge76N19O76", "method": "A stack is periodic, with two abrupt interfaces on Ge₇Sn(001), and has no native oxide, interlayer, hydrogen or fixed charge. The insulator has just enough extra anions to take the electrons of the faces' cut bonds. The channel is an unstrained, ordered cell of eight atoms, and not a random alloy. The insulator was melted and quenched between the faces by the learned potential PET-MAD, with every mass set to 25 u, under restraints that keep the channel whole, its back bonds free of anions, the anions apart and the film unpolarised. Then r²SCAN relaxed it for up to about eight steps at one k-point, with the channel's inner planes held, and lined up the two sides by the potentials at their atoms. The insulator's edges are medians over 6 cells of the glass alone, which PET-MAD quenched and r²SCAN relaxed. They are from PBE0 with 1/ε∞ of exact exchange, in one snapshot of PET-MAD's zero-point and 300 K vibrations. The channel's edges are HSE06's at r²SCAN's lattice, with the valence edge raised as spin–orbit coupling raises r²SCAN's. The code is our DFT code, but for the channel's lattice and spin–orbit shift and the glass's ε∞, which are VASP's.", "check_against_measurements": {"summary": "This method failed its check, against internal photoemission from one group on 12 channels and photoemission from seven groups on silicon. Between channels, a change in the insulator's conduction edge over the channel's valence edge was 0.68 eV off (root mean square), where 0.5 was allowed and predicting no change gives 0.70. A change of insulator was 0.69 eV off for electrons, against 0.64, and 0.87 for holes, against 0.92. Without silica, both were about twice as far off as predicting no change. Against internal photoemission, the conduction edges of insulators other than silica lay 0.5 eV too low on silicon, on average, and 0.5 eV too high on germanium. Barriers for holes were 0.7 eV too high on average, and Al₂O₃'s and HfO₂'s on silicon 0.9 to 2.3 eV too high. Nine of the alloy channels weren't compared, SiGe among them. The channel's gap, which the barrier for electrons subtracts, is unchecked, as are the density, the permittivity and the bonds.", "properties": {}}, "caveats": ["The potential feels no long-range field, and it sets where the ions near the interface end up, and so the interface's dipole. Melting eight pairs again in r²SCAN moved their mean barriers by up to 0.7 eV, and the standard errors leave that out.", "A stack has a gap if r²SCAN gives it over 0.3 eV at its one k-point. The others are averaged in, and the mean is unsound if they are the majority.", "By our own rule, a cell is partly crystallised if its cations' strongest Bragg peak is over half a perfect crystal's. Glassy ones have 0.15 to 0.4 of it, and some lie between.", "The hybrid's gaps of these glasses can miss those of real films by about 2 eV either way. Silica's is 9.9 eV against a measured 8.9 (Afanas'ev and Stesmans, 2000)."], "caution": "Some of these results are doubtful; see the notes after them.", "this_stack": {"electron_barrier_ev": 3.044, "hole_barrier_ev": 1.516, "r2scan_gap_at_one_k_point_ev": 0.363}, "mean_of_all_stacks": {"electron_barrier_ev": 2.989, "hole_barrier_ev": 1.572, "percent_with_a_gap": 50.0}, "partly_crystallised": false, "strongest_bragg_peak_of_the_cations": 0.237, "mean_atom_of_the_channel_faces": {"bonds_to_insulator_anions": 1.875, "bonds_to_insulator_cations": 0.0, "bonds_along_the_face": 0.125, "share_with_under_four_bonds": 0.125}, "largest_force_left_ev_angstrom": 0.312, "quench_ps": 13.8, "structure_from_learned_potential": {"lattice_angstrom": [[11.592, 0.0, 0.0], [0.0, 11.592, 0.0], [0.0, 0.0, 30.841]], "sites_fractional": [["Ge", 0.0565, 0.0091, 0.4624], ["Ge", 0.2801, 0.2827, 0.4767], ["Ge", 0.0142, 0.5253, 0.4838], ["Ge", 0.2318, 0.6978, 0.4761], ["Ge", 0.558, 0.9852, 0.4783], ["Ge", 0.7101, 0.2267, 0.4789], ["Ge", 0.447, 0.4236, 0.4672], ["Ge", 0.7677, 0.7434, 0.4727], ["Ge", 0.1269, 0.3811, 0.4313], ["Sn", 0.3702, 0.0974, 0.4381], ["Ge", 0.1401, 0.8487, 0.4224], ["Sn", 0.3826, 0.6071, 0.4231], ["Ge", 0.6068, 0.3455, 0.4223], ["Sn", 0.8816, 0.1351, 0.4298], ["Ge", 0.6438, 0.8636, 0.422], ["Sn", 0.8778, 0.603, 0.4226], ["Ge", 0.0077, 0.2599, 0.3788], ["Ge", 0.2487, 0.9895, 0.3773], ["Ge", 0.0004, 0.7459, 0.376], ["Ge", 0.2413, 0.4922, 0.3755], ["Ge", 0.485, 0.2296, 0.3758], ["Ge", 0.7552, 0.0012, 0.3773], ["Ge", 0.5055, 0.754, 0.3771], ["Ge", 0.7339, 0.4818, 0.3775], ["Ge", 0.125, 0.125, 0.3304], ["Ge", 0.375, 0.375, 0.3304], ["Ge", 0.125, 0.625, 0.3304], ["Ge", 0.375, 0.875, 0.3304], ["Ge", 0.625, 0.125, 0.3304], ["Ge", 0.875, 0.375, 0.3304], ["Ge", 0.625, 0.625, 0.3304], ["Ge", 0.875, 0.875, 0.3304], ["Ge", 0.0041, 0.9959, 0.285], ["Ge", 0.2459, 0.2541, 0.285], ["Ge", 0.0041, 0.4959, 0.285], ["Ge", 0.2459, 0.7541, 0.285], ["Ge", 0.5041, 0.9959, 0.285], ["Ge", 0.7459, 0.2541, 0.285], ["Ge", 0.5041, 0.4959, 0.285], ["Ge", 0.7459, 0.7541, 0.285], ["Ge", 0.125, 0.375, 0.2365], ["Sn", 0.375, 0.125, 0.2365], ["Ge", 0.125, 0.875, 0.2365], ["Sn", 0.375, 0.625, 0.2365], ["Ge", 0.625, 0.375, 0.2365], ["Sn", 0.875, 0.125, 0.2365], ["Ge", 0.625, 0.875, 0.2365], ["Sn", 0.875, 0.625, 0.2365], ["Ge", 0.0041, 0.2541, 0.1879], ["Ge", 0.2459, 0.9959, 0.1879], ["Ge", 0.0041, 0.7541, 0.1879], ["Ge", 0.2459, 0.4959, 0.1879], ["Ge", 0.5041, 0.2541, 0.1879], ["Ge", 0.7459, 0.9959, 0.1879], ["Ge", 0.5041, 0.7541, 0.1879], ["Ge", 0.7459, 0.4959, 0.1879], ["Ge", 0.125, 0.125, 0.1425], ["Ge", 0.375, 0.375, 0.1425], ["Ge", 0.125, 0.625, 0.1425], ["Ge", 0.375, 0.875, 0.1425], ["Ge", 0.625, 0.125, 0.1425], ["Ge", 0.875, 0.375, 0.1425], ["Ge", 0.625, 0.625, 0.1425], ["Ge", 0.875, 0.875, 0.1425], ["Ge", 0.9995, 0.9988, 0.0948], ["Ge", 0.2519, 0.2514, 0.0976], ["Ge", 0.9963, 0.503, 0.0985], ["Ge", 0.2474, 0.7573, 0.0935], ["Ge", 0.5012, 0.9952, 0.1003], ["Ge", 0.7578, 0.2501, 0.0915], ["Ge", 0.4973, 0.5041, 0.0964], ["Ge", 0.7538, 0.7529, 0.0952], ["Ge", 0.1311, 0.3848, 0.055], ["Sn", 0.3606, 0.0995, 0.0495], ["Ge", 0.1181, 0.88, 0.0458], ["Sn", 0.3904, 0.6423, 0.0416], ["Ge", 0.614, 0.3794, 0.0499], ["Sn", 0.9033, 0.121, 0.0312], ["Ge", 0.6302, 0.891, 0.052], ["Sn", 0.8492, 0.5939, 0.0441], ["Ge", 0.0648, 0.2582, 0.9972], ["Ge", 0.2262, 0.9982, 0.9906], ["Ge", 0.0073, 0.7237, 0.0049], ["Ge", 0.2259, 0.5157, 0.0033], ["Ge", 0.489, 0.244, 0.0059], ["Ge", 0.6999, 0.0563, 0.0038], ["Ge", 0.5566, 0.7608, 0.9943], ["Ge", 0.6604, 0.5087, 0.9848], ["Lu", 0.1602, 0.2354, 0.8246], ["O", 0.6691, 0.5463, 0.8802], ["O", 0.7144, 0.9719, 0.9554], ["Lu", 0.4926, 0.5694, 0.7361], ["Lu", 0.5146, 0.6841, 0.6416], ["Lu", 0.0254, 0.8079, 0.5431], ["O", 0.685, 0.9919, 0.8437], ["Lu", 0.7281, 0.3089, 0.7403], ["Hf", 0.2414, 0.6697, 0.9269], ["O", 0.596, 0.2574, 0.6923], ["Lu", 0.2235, 0.4755, 0.7718], ["Hf", 0.9439, 0.3734, 0.8065], ["O", 0.3689, 0.0315, 0.5568], ["N", 0.395, 0.2764, 0.9603], ["Lu", 0.5549, 0.6939, 0.897], ["O", 0.619, 0.2218, 0.5902], ["Lu", 0.5487, 0.056, 0.5799], ["O", 0.4441, 0.0427, 0.8177], ["Hf", 0.617, 0.441, 0.8297], ["O", 0.9401, 0.5875, 0.6548], ["Lu", 0.28, 0.7557, 0.7572], ["O", 0.9443, 0.4883, 0.5328], ["Hf", 0.7768, 0.5328, 0.6621], ["Lu", 0.377, 0.8419, 0.5658], ["N", 0.1405, 0.1277, 0.6014], ["Hf", 0.7998, 0.8984, 0.7376], ["Hf", 0.7718, 0.6229, 0.7712], ["O", 0.8233, 0.1764, 0.918], ["O", 0.5377, 0.6254, 0.5756], ["N", 0.2328, 0.2878, 0.6633], ["O", 0.0078, 0.7965, 0.8345], ["Lu", 0.2968, 0.4695, 0.6636], ["Lu", 0.4526, 0.935, 0.6893], ["O", 0.5992, 0.5876, 0.796], ["O", 0.5608, 0.3161, 0.7821], ["Hf", 0.1839, 0.8061, 0.6383], ["O", 0.7067, 0.964, 0.5815], ["O", 0.2477, 0.2988, 0.8901], ["Hf", 0.8259, 0.9989, 0.5386], ["Lu", 0.0048, 0.1325, 0.9171], ["O", 0.8425, 0.6609, 0.8371], ["O", 0.6599, 0.2736, 0.8633], ["O", 0.4956, 0.8387, 0.859], ["O", 0.027, 0.9859, 0.5189], ["O", 0.1978, 0.4901, 0.5943], ["O", 0.3535, 0.6065, 0.7798], ["Hf", 0.1944, 0.3023, 0.5993], ["N", 0.1203, 0.0786, 0.7818], ["N", 0.3243, 0.2294, 0.7912], ["Lu", 0.3303, 0.9288, 0.8689], ["N", 0.6622, 0.0875, 0.5043], ["O", 0.1387, 0.4881, 0.7071], ["O", 0.3816, 0.3842, 0.6036], ["O", 0.6854, 0.656, 0.5096], ["Lu", 0.5567, 0.9086, 0.7943], ["N", 0.9023, 0.9722, 0.787], ["Lu", 0.2033, 0.0893, 0.6685], ["Hf", 0.8294, 0.8469, 0.8382], ["N", 0.2321, 0.4776, 0.9459], ["Hf", 0.0258, 0.6236, 0.8307], ["O", 0.196, 0.0681, 0.4775], ["Lu", 0.6596, 0.785, 0.5658], ["Lu", 0.5502, 0.3509, 0.6312], ["O", 0.1782, 0.7319, 0.6973], ["O", 0.1326, 0.6494, 0.7796], ["O", 0.0257, 0.1432, 0.6908], ["O", 0.4873, 0.5114, 0.6655], ["N", 0.9271, 0.9769, 0.8793], ["O", 0.3299, 0.691, 0.6153], ["Hf", 0.2015, 0.0565, 0.5473], ["O", 0.6306, 0.9557, 0.7289], ["O", 0.9859, 0.2472, 0.8578], ["N", 0.0392, 0.2996, 0.7613], ["O", 0.1424, 0.6147, 0.8819], ["O", 0.52, 0.8487, 0.6099], ["O", 0.5327, 0.8904, 0.5236], ["Lu", 0.6556, 0.5007, 0.5429], ["O", 0.5569, 0.4318, 0.9488], ["O", 0.8491, 0.3959, 0.6967], ["O", 0.024, 0.3523, 0.6151], ["O", 0.3302, 0.7058, 0.521], ["O", 0.9185, 0.9099, 0.5886], ["O", 0.7836, 0.4672, 0.9512], ["Hf", 0.8666, 0.8997, 0.9348], ["O", 0.8406, 0.2303, 0.7935], ["N", 0.1548, 0.1431, 0.9722], ["O", 0.6159, 0.1738, 0.9772], ["O", 0.5088, 0.8309, 0.9459], ["Hf", 0.9638, 0.134, 0.7531], ["N", 0.3486, 0.0877, 0.7142], ["O", 0.9406, 0.546, 0.7764], ["O", 0.9456, 0.5185, 0.8868], ["O", 0.191, 0.8818, 0.5665], ["Lu", 0.3646, 0.5518, 0.5651], ["O", 0.7683, 0.4377, 0.796], ["Lu", 0.0242, 0.5318, 0.5931], ["O", 0.0652, 0.921, 0.657], ["O", 0.9488, 0.0111, 0.9736], ["Hf", 0.0667, 0.9631, 0.8282], ["O", 0.3991, 0.8951, 0.7582], ["Lu", 0.8926, 0.7933, 0.6447], ["Lu", 0.0281, 0.6338, 0.7196], ["Hf", 0.3969, 0.4234, 0.9208], ["Hf", 0.6997, 0.0911, 0.6741], ["O", 0.3998, 0.6076, 0.9126], ["Hf", 0.1003, 0.4306, 0.8989], ["Lu", 0.8034, 0.1354, 0.8499], ["O", 0.3641, 0.429, 0.7279], ["O", 0.0491, 0.7197, 0.6038], ["Lu", 0.4226, 0.2586, 0.729], ["N", 0.1012, 0.6474, 0.5034], ["Lu", 0.7041, 0.3038, 0.9288], ["O", 0.938, 0.7436, 0.9515], ["O", 0.7303, 0.7014, 0.6295], ["N", 0.7489, 0.7937, 0.8966], ["O", 0.1415, 0.6527, 0.9857], ["N", 0.6512, 0.6571, 0.9659], ["Hf", 0.3024, 0.0486, 0.7745], ["O", 0.7354, 0.3349, 0.5185], ["O", 0.4269, 0.073, 0.9017], ["Lu", 0.4703, 0.2195, 0.8341], ["O", 0.4553, 0.7316, 0.7052], ["Lu", 0.9631, 0.0665, 0.6254], ["O", 0.303, 0.9275, 0.6469], ["O", 0.7164, 0.7989, 0.7882], ["N", 0.1105, 0.4346, 0.8315], ["O", 0.2447, 0.8308, 0.9139], ["N", 0.8349, 0.832, 0.5129], ["O", 0.24, 0.2492, 0.5323], ["O", 0.4599, 0.3979, 0.861], ["O", 0.17, 0.0712, 0.8742], ["O", 0.8956, 0.1422, 0.5607], ["O", 0.8188, 0.9509, 0.6738], ["O", 0.5456, 0.0539, 0.6492], ["O", 0.8159, 0.175, 0.6407], ["Lu", 0.5875, 0.9614, 0.9036], ["Hf", 0.2933, 0.1657, 0.9281], ["Lu", 0.7956, 0.2818, 0.5851], ["N", 0.8603, 0.7352, 0.7232], ["Lu", 0.0348, 0.3375, 0.6876], ["O", 0.026, 0.319, 0.9451], ["O", 0.487, 0.4574, 0.5213], ["N", 0.7117, 0.4456, 0.6104], ["Hf", 0.8093, 0.6172, 0.9074], ["O", 0.789, 0.1338, 0.7274], ["O", 0.2272, 0.8897, 0.813], ["O", 0.6836, 0.5543, 0.7183]]}, "structure_after_r2scan": {"lattice_angstrom": [[11.592, 0.0, 0.0], [0.0, 11.592, 0.0], [0.0, 0.0, 30.841]], "sites_fractional": [["Ge", 0.0529, 0.0193, 0.4623], ["Ge", 0.2785, 0.2977, 0.4768], ["Ge", 0.0014, 0.5449, 0.4838], ["Ge", 0.2271, 0.7088, 0.4738], ["Ge", 0.5524, 0.9961, 0.479], ["Ge", 0.7089, 0.2372, 0.4787], ["Ge", 0.4497, 0.4327, 0.4672], ["Ge", 0.7673, 0.7674, 0.4728], ["Ge", 0.1225, 0.3865, 0.4291], ["Sn", 0.3615, 0.1067, 0.4371], ["Ge", 0.1341, 0.8593, 0.4226], ["Sn", 0.3765, 0.6104, 0.4233], ["Ge", 0.6034, 0.3469, 0.4222], ["Sn", 0.88, 0.1419, 0.4302], ["Ge", 0.6346, 0.8725, 0.42], ["Sn", 0.8654, 0.6161, 0.4202], ["Ge", 0.0068, 0.2617, 0.3777], ["Ge", 0.2489, 0.9912, 0.3766], ["Ge", 0.0021, 0.7491, 0.3757], ["Ge", 0.2409, 0.4931, 0.3744], ["Ge", 0.4833, 0.2312, 0.3752], ["Ge", 0.7558, 0.0042, 0.3774], ["Ge", 0.5029, 0.7529, 0.3766], ["Ge", 0.7315, 0.4807, 0.377], ["Ge", 0.125, 0.125, 0.3304], ["Ge", 0.375, 0.375, 0.3304], ["Ge", 0.125, 0.625, 0.3304], ["Ge", 0.375, 0.875, 0.3304], ["Ge", 0.625, 0.125, 0.3304], ["Ge", 0.875, 0.375, 0.3304], ["Ge", 0.625, 0.625, 0.3304], ["Ge", 0.875, 0.875, 0.3304], ["Ge", 0.0041, 0.9959, 0.285], ["Ge", 0.2459, 0.2541, 0.285], ["Ge", 0.0041, 0.4959, 0.285], ["Ge", 0.2459, 0.7541, 0.285], ["Ge", 0.5041, 0.9959, 0.285], ["Ge", 0.7459, 0.2541, 0.285], ["Ge", 0.5041, 0.4959, 0.285], ["Ge", 0.7459, 0.7541, 0.285], ["Ge", 0.125, 0.375, 0.2365], ["Sn", 0.375, 0.125, 0.2365], ["Ge", 0.125, 0.875, 0.2365], ["Sn", 0.375, 0.625, 0.2365], ["Ge", 0.625, 0.375, 0.2365], ["Sn", 0.875, 0.125, 0.2365], ["Ge", 0.625, 0.875, 0.2365], ["Sn", 0.875, 0.625, 0.2365], ["Ge", 0.0041, 0.2541, 0.1879], ["Ge", 0.2459, 0.9959, 0.1879], ["Ge", 0.0041, 0.7541, 0.1879], ["Ge", 0.2459, 0.4959, 0.1879], ["Ge", 0.5041, 0.2541, 0.1879], ["Ge", 0.7459, 0.9959, 0.1879], ["Ge", 0.5041, 0.7541, 0.1879], ["Ge", 0.7459, 0.4959, 0.1879], ["Ge", 0.125, 0.125, 0.1425], ["Ge", 0.375, 0.375, 0.1425], ["Ge", 0.125, 0.625, 0.1425], ["Ge", 0.375, 0.875, 0.1425], ["Ge", 0.625, 0.125, 0.1425], ["Ge", 0.875, 0.375, 0.1425], ["Ge", 0.625, 0.625, 0.1425], ["Ge", 0.875, 0.875, 0.1425], ["Ge", 0.9942, 0.0046, 0.0952], ["Ge", 0.2524, 0.2494, 0.0981], ["Ge", 0.9975, 0.5019, 0.0986], ["Ge", 0.246, 0.7554, 0.0939], ["Ge", 0.5059, 0.9898, 0.1007], ["Ge", 0.7536, 0.2561, 0.0934], ["Ge", 0.4958, 0.5053, 0.0967], ["Ge", 0.7555, 0.7528, 0.0952], ["Ge", 0.1361, 0.3865, 0.0558], ["Sn", 0.3777, 0.1063, 0.0502], ["Ge", 0.1003, 0.8649, 0.0484], ["Sn", 0.3876, 0.641, 0.0407], ["Ge", 0.6152, 0.3838, 0.0499], ["Sn", 0.8924, 0.1425, 0.0369], ["Ge", 0.6341, 0.8911, 0.0511], ["Sn", 0.8445, 0.5874, 0.0451], ["Ge", 0.0641, 0.2598, 1.0], ["Ge", 0.1994, 0.0202, 0.0118], ["Ge", 0.9979, 0.7129, 0.0038], ["Ge", 0.2255, 0.5126, 0.0011], ["Ge", 0.4932, 0.252, 0.0048], ["Ge", 0.7073, 0.0577, 0.0024], ["Ge", 0.5538, 0.7611, 0.9956], ["Ge", 0.661, 0.5107, 0.9851], ["Lu", 0.1628, 0.2473, 0.8253], ["O", 0.6659, 0.5528, 0.8814], ["O", 0.7172, 0.9778, 0.9536], ["Lu", 0.4905, 0.5764, 0.7362], ["Lu", 0.4982, 0.6958, 0.6422], ["Lu", 0.0275, 0.824, 0.5413], ["O", 0.6768, 0.9956, 0.8449], ["Lu", 0.7277, 0.3314, 0.7396], ["Hf", 0.2361, 0.6748, 0.9285], ["O", 0.5978, 0.2728, 0.6927], ["Lu", 0.2199, 0.4847, 0.7695], ["Hf", 0.9469, 0.3854, 0.8067], ["O", 0.3691, 0.0445, 0.5562], ["N", 0.3919, 0.2799, 0.9619], ["Lu", 0.5495, 0.6984, 0.8976], ["O", 0.6161, 0.239, 0.589], ["Lu", 0.5466, 0.0732, 0.5812], ["O", 0.4334, 0.0557, 0.8226], ["Hf", 0.6163, 0.4509, 0.8299], ["O", 0.935, 0.6053, 0.6535], ["Lu", 0.28, 0.7658, 0.7557], ["O", 0.9243, 0.5149, 0.532], ["Hf", 0.772, 0.5496, 0.6627], ["Lu", 0.3743, 0.8537, 0.5637], ["N", 0.1311, 0.1364, 0.5994], ["Hf", 0.7952, 0.9033, 0.7374], ["Hf", 0.77, 0.6303, 0.7718], ["O", 0.8262, 0.19, 0.9168], ["O", 0.5332, 0.6404, 0.5748], ["N", 0.2169, 0.303, 0.6584], ["O", 0.0019, 0.8052, 0.8367], ["Lu", 0.2925, 0.4784, 0.6613], ["Lu", 0.4478, 0.9504, 0.6894], ["O", 0.597, 0.5956, 0.7967], ["O", 0.5578, 0.3292, 0.7827], ["Hf", 0.1801, 0.8175, 0.6377], ["O", 0.6991, 0.9737, 0.5767], ["O", 0.2815, 0.2952, 0.8854], ["Hf", 0.8235, 0.012, 0.5361], ["Lu", 0.0029, 0.1338, 0.9184], ["O", 0.8399, 0.6671, 0.8362], ["O", 0.6496, 0.2739, 0.8648], ["O", 0.4884, 0.8443, 0.8603], ["O", 0.033, 0.0055, 0.5198], ["O", 0.1866, 0.4974, 0.5888], ["O", 0.3495, 0.6142, 0.7784], ["Hf", 0.1704, 0.3131, 0.5962], ["N", 0.1175, 0.0924, 0.7845], ["N", 0.3219, 0.243, 0.7898], ["Lu", 0.3208, 0.9309, 0.87], ["N", 0.6588, 0.0972, 0.5024], ["O", 0.1337, 0.5002, 0.7046], ["O", 0.3856, 0.4079, 0.6036], ["O", 0.7059, 0.6822, 0.5153], ["Lu", 0.5516, 0.9229, 0.7957], ["N", 0.9013, 0.975, 0.7853], ["Lu", 0.2017, 0.1085, 0.6676], ["Hf", 0.8226, 0.8507, 0.8378], ["N", 0.2248, 0.4773, 0.9437], ["Hf", 0.0272, 0.6353, 0.8299], ["O", 0.1963, 0.078, 0.4753], ["Lu", 0.6509, 0.7966, 0.571], ["Lu", 0.5515, 0.3678, 0.6309], ["O", 0.1739, 0.745, 0.6966], ["O", 0.1298, 0.6638, 0.7786], ["O", 0.0234, 0.1514, 0.6906], ["O", 0.4897, 0.5249, 0.6666], ["N", 0.9193, 0.9891, 0.8777], ["O", 0.3221, 0.6974, 0.6147], ["Hf", 0.2005, 0.0687, 0.5463], ["O", 0.6283, 0.9742, 0.7309], ["O", 0.0072, 0.2827, 0.8658], ["N", 0.0383, 0.3123, 0.7602], ["O", 0.1372, 0.6306, 0.8826], ["O", 0.5102, 0.8628, 0.6111], ["O", 0.5275, 0.8953, 0.5217], ["Lu", 0.6622, 0.5176, 0.543], ["O", 0.5537, 0.4339, 0.9513], ["O", 0.8492, 0.4102, 0.6944], ["O", 0.0027, 0.3631, 0.6116], ["O", 0.3233, 0.7159, 0.5191], ["O", 0.9068, 0.9149, 0.5851], ["O", 0.7822, 0.4698, 0.9509], ["Hf", 0.8672, 0.9013, 0.9333], ["O", 0.8539, 0.2357, 0.8001], ["N", 0.1576, 0.1384, 0.9763], ["O", 0.6177, 0.1744, 0.9773], ["O", 0.5089, 0.8341, 0.9478], ["Hf", 0.9639, 0.1456, 0.7535], ["N", 0.3461, 0.1023, 0.7144], ["O", 0.9407, 0.5542, 0.7759], ["O", 0.9422, 0.5266, 0.8869], ["O", 0.1906, 0.8944, 0.5658], ["Lu", 0.3621, 0.5606, 0.5632], ["O", 0.7699, 0.4444, 0.7979], ["Lu", 0.0143, 0.5469, 0.592], ["O", 0.0519, 0.9238, 0.6548], ["O", 0.956, 0.0044, 0.9701], ["Hf", 0.0583, 0.97, 0.8273], ["O", 0.3959, 0.9104, 0.7591], ["Lu", 0.8914, 0.8042, 0.644], ["Lu", 0.0249, 0.6452, 0.7192], ["Hf", 0.394, 0.4288, 0.9207], ["Hf", 0.697, 0.1063, 0.6779], ["O", 0.3955, 0.6125, 0.9155], ["Hf", 0.0847, 0.4336, 0.8967], ["Lu", 0.7907, 0.1382, 0.8512], ["O", 0.3598, 0.4365, 0.7252], ["O", 0.0471, 0.7316, 0.6011], ["Lu", 0.4265, 0.2704, 0.7301], ["N", 0.093, 0.6629, 0.5002], ["Lu", 0.6996, 0.3073, 0.9293], ["O", 0.9321, 0.74, 0.9513], ["O", 0.7232, 0.716, 0.6311], ["N", 0.7456, 0.7971, 0.8965], ["O", 0.1368, 0.6507, 0.9869], ["N", 0.6483, 0.6591, 0.9673], ["Hf", 0.2985, 0.0622, 0.7749], ["O", 0.7351, 0.346, 0.5179], ["O", 0.4144, 0.0609, 0.9108], ["Lu", 0.4566, 0.2389, 0.836], ["O", 0.4469, 0.7422, 0.7068], ["Lu", 0.956, 0.0726, 0.6253], ["O", 0.2957, 0.9406, 0.6478], ["O", 0.7092, 0.807, 0.7879], ["N", 0.1153, 0.4504, 0.8306], ["O", 0.2487, 0.8397, 0.9216], ["N", 0.8615, 0.8677, 0.4967], ["O", 0.2324, 0.2621, 0.5307], ["O", 0.4624, 0.4186, 0.8614], ["O", 0.1684, 0.0796, 0.8783], ["O", 0.8892, 0.1522, 0.5596], ["O", 0.8149, 0.9623, 0.6748], ["O", 0.5465, 0.0672, 0.6502], ["O", 0.8091, 0.1815, 0.6401], ["Lu", 0.58, 0.9652, 0.9055], ["Hf", 0.2911, 0.1684, 0.9283], ["Lu", 0.7988, 0.296, 0.5863], ["N", 0.8519, 0.7392, 0.723], ["Lu", 0.0302, 0.3484, 0.6873], ["O", 0.0347, 0.3164, 0.948], ["O", 0.4932, 0.4737, 0.5198], ["N", 0.713, 0.4627, 0.6099], ["Hf", 0.8062, 0.6234, 0.9075], ["O", 0.7897, 0.1588, 0.7294], ["O", 0.22, 0.8976, 0.8133], ["O", 0.6823, 0.5491, 0.7208]]}, "definitions": "The barrier for holes is the channel's valence edge less the insulator's, and that for electrons is the insulator's conduction edge less the channel's. By our own rule, the glass's valence edge passes over one filled level for every 20 anions, which in oxides usually puts it 0.2 to 0.7 eV under the highest, and with nitrogen can put it further. Its conduction edge passes over up to as many empty levels that are spread over fewer than ten atoms.", "notes_on_the_results": {"caveats": ["The channel has next to no gap in this calculation, and any that the real one has would lower the barrier for electrons."]}, "run_times": ["r²SCAN and HSE06 on the channel's crystal in our DFT code (8 atoms): 55 s on 16 vCPUs (Intel Xeon).", "melt, quench and vibrations of the glass with PET-MAD, 6 runs (102 atoms): 1,607 to 2,399 s each on 4 vCPUs (AMD EPYC).", "r²SCAN relaxation of the glass in our DFT code, 6 runs (102 atoms): 269 to 1,054 s each on 16 vCPUs (AMD EPYC).", "levels of the glass in our DFT code, once with HSE06 and twice with dielectric-dependent PBE0, 6 runs (102 atoms): 591 to 1,248 s each on 16 vCPUs (AMD EPYC, Intel Xeon).", "melt and quench of the insulator on the channel with PET-MAD, 10 runs (235 atoms): 944 to 1,644 s each on 16 vCPUs (AMD EPYC).", "r²SCAN relaxation of the stack in our DFT code, 10 runs (235 atoms): 434 to 1,047 s each on 16 vCPUs (AMD EPYC, Intel Xeon)."]}